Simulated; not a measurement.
{"formula": "SrCaAgSb", "space_group": "F-43m", "property": "orbital make-up of the electronic states", "method": {"name": "r²SCAN+rVV10, with Löwdin's projections of the states", "program": "our DFT code", "known_error": "In our tests on 61 crystals, our DFT code and VASP agreed within 0.05 eV on a centre and 1 point on a share nine times in ten, but another choice of orbitals often changes a share by 10 to 60% of itself, and typically moves a centre by 0.1 eV, or by 0.3 for an early metal's d and 0.7 for a metal's p."}, "notes": ["Our DFT code projects the states on free atoms' orbitals, made orthogonal by Löwdin's method, and our own script averages over energy, so counts and shares are approximate.", "A shell's centre is the mean energy of the middle 80% of its filled states, over all its element's atoms, and its marks are the means around their 10% and 90% points. Its count includes its share of the bonds, so a formally empty shell has one too.", "Energies are from the valence-band top, and states are counted down to −12 eV, or −17 for Sb 5s and Sb 5p. A shell may have gaps between its marks, so its centre is a mean and needn't be a level. Weight in a distant band can pull a mark far out, and the centre too.", "The shares of the highest filled and the lowest empty state are means over any states that are degenerate with them. Those within 0.3 eV can differ, since a flatter band nearby can outweigh that state.", "The rest of the states lies in shells that aren't named, such as most elements' outer s, or in no orbital, as between the atoms. Most metals' empty p shells aren't projected on, so their neighbours' counts and shares take in part of that weight.", "The empty d shells of Sr and Ca are projected on for the shares, and not for the counts.", "The d shells of Sr and Ca are wide enough to take in part of the neighbours' states, so their weight in the filled states can be too high.", "These states are calculated without spin–orbit coupling, which would split Sb 5p."], "caution": "The crystal's structure or ground state is in some doubt; see the notes after the results.", "values": {"filled_shells": {"Ag 4d": {"electrons_per_atom": 9.9, "centre_eV": -5.17, "lower_mark_eV": -5.3, "upper_mark_eV": -5.0}, "Sb 5s": {"electrons_per_atom": 1.8, "centre_eV": -9.65, "lower_mark_eV": -9.8, "upper_mark_eV": -7.9}, "Sb 5p": {"electrons_per_atom": 4.7, "centre_eV": -2.76, "lower_mark_eV": -4.4, "upper_mark_eV": -1.6}}, "shares_within_0.3_eV_of_the_valence_band_top_percent": {"Sb 5p": 33, "Ca 3d": 14, "Sr 4d": 14, "Sb 5s": 3, "Ag 4d": 1, "the rest": 35}, "shares_within_0.3_eV_of_the_conduction_band_bottom_percent": {"Sr 4d": 39, "Ca 3d": 29, "Sb 5p": 4, "Sb 5s": 4, "Ag 4d": 1, "the rest": 24}, "shares_of_the_highest_filled_state_percent": {"Sb 5p": 31, "Ca 3d": 17, "Sr 4d": 11, "Sb 5s": 2, "Ag 4d": 1, "the rest": 37}, "shares_of_the_lowest_empty_state_percent": {"Sr 4d": 42, "Ca 3d": 28, "Sb 5s": 12, "Ag 4d": 1, "the rest": 17}}, "structure": {"cell": {"a": 7.694}, "sites": [["Sr", "4a", 0, 0, 0], ["Ca", "4b", 0.5, 0.5, 0.5], ["Ag", "4c", 0.25, 0.25, 0.25], ["Sb", "4d", 0.75, 0.75, 0.75]], "relaxed_in": "r²SCAN+rVV10", "starting_structure": "a calculated one from the Alexandria database"}, "ground_state": {"method": "r²SCAN+rVV10", "program": "our DFT code", "energy_above_hull_meV_per_atom": 113, "magnetic_order": "none"}, "notes_on_the_results": {"notes": ["The remaining notes are on the crystal's structure and ground state.", "In r²SCAN+rVV10, a gap as narrow as this crystal's is often half the real one, or less."]}, "run_times": {"this_property": ["Our DFT code, r²SCAN+rVV10 single point with density of states, 2 runs (4 atoms, 7×7×7 k-mesh, 13×13×13 k-mesh for the density of states): 17 to 18 s each on 4 vCPUs (AMD EPYC).", "Of these, the runs added for the analysis of the shells (methods run: r²SCAN+rVV10) used 72 vCPU-seconds.", "Of these, the runs added for the analysis of the band edges (methods run: r²SCAN+rVV10) used 68 vCPU-seconds.", "A calculation may also rest on runs that weren't added for it."]}}